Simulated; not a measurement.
{"formula": "HgAl2Te3S", "space_group": "P1", "property": "Bader charges", "method": {"name": "r²SCAN+rVV10, with Bader's analysis of the density", "program": "our DFT code", "known_error": "In our tests on over 100 crystals, our DFT code's and VASP's mean charges of an element differed by 0.01 e in the median, and by about 0.3 e at most, in perchlorates, where our DFT code's match a calculation with all the electrons."}, "notes": ["A Bader charge is not an oxidation state: in a salt it's usually smaller, and in an alloy it also counts how the atoms share the space.", "Our own script averages the atoms' charges, and gives any maximum of the density on a bond between two like atoms of a non-metal or metalloid to those atoms.", "The values leave out spin–orbit coupling.", "The remaining notes are on the crystal's structure and ground state.", "The gap in r²SCAN+rVV10 is typically 20 to 30% too narrow, by our tests.", "With spin–orbit coupling a gap in r²SCAN+rVV10 is usually too narrow, so it needn't be nearer the real one than the gap without."], "values": {"mean_charges_e": {"Hg": 0.25, "Al": 2.09, "Te": -1.01, "S": -1.41}, "mean_basin_volumes_Å3": {"Hg": 27.9, "Al": 7.6, "Te": 43.7, "S": 34.5}}, "structure": {"cell": {"a": 6.039, "b": 6.073, "c": 7.051, "alpha": 115.14, "beta": 113.33, "gamma": 91.8}, "sites": [["Hg", "1a", 0, 0, 0], ["Al", "1a", 0.2733, 0.729, 0.4911], ["Al", "1a", 0.4974, 0.4956, 0.029], ["Te", "1a", 0.1283, 0.5827, 0.733], ["Te", "1a", 0.6193, 0.1491, 0.7327], ["Te", "1a", 0.8824, 0.8821, 0.2996], ["S", "1a", 0.3891, 0.4085, 0.2664]], "relaxed_in": "r²SCAN+rVV10", "starting_structure": "a calculated one from the Open Quantum Materials Database"}, "ground_state": {"method": "r²SCAN+rVV10", "program": "our DFT code", "energy_above_hull_meV_per_atom": 52, "magnetic_order": "none"}, "run_times": {"this_property": ["Our DFT code, r²SCAN+rVV10 single point with Bader charges (7 atoms, 180 k-points): 10 s on 16 vCPUs (AMD EPYC)."]}}